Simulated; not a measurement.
{"property": "hyperfine couplings of a paramagnetic defect, as ESR and ENDOR would see them", "host": "orthorhombic Si₂N₂O", "formula": "Si2N2O", "defect": "C on a site of N next to O on a site of N", "symbol": "C_N–O_N", "charge": 1, "spin_S": "1/2", "method": "Every coupling is calculated by DFT, and not measured, in the plane-wave PAW program VASP 6.6.1 (a patched build), with the tensors as in Szász, Hornos, Marsman and Gali (Phys. Rev. B 88, 075202). Each is under its method's name: the screened hybrid HSE06; DD-PBE0, an unscreened hybrid with a share of 1/ε∞ = 0.311 of exact exchange (with ε∞ from r²SCAN in our DFT code); the meta-GGA r²SCAN; or the GGA PBEsol. With less exact exchange a trapped carrier tends to spread further. The cell has 160 sites, on r²SCAN's lattice from our DFT code, with the Γ point alone, a cutoff of 400 eV and the PAW files C, N, O and Si_GW. The starting structure and the spin came from an earlier search over sites, shapes and spins, in r²SCAN and HSE06 in our DFT code. HSE06 relaxed it at that spin, aiming at forces under 0.05 eV/Å. Each method was then made self-consistent at that one structure and spin, from HSE06's orbitals. The contact term includes VASP's perturbative term for the core's polarisation at C, N and O, which VASP finds with a GGA's potential in every method. It leaves out the frozen core's polarisation at Si. The calculation is scalar-relativistic, with no spin–orbit coupling, and so has no g shift and no orbital term. It has no vibrations either. Nuclear spins, moments and abundances are from EasySpin's table, after Stone (IAEA INDC(NDS)-0658 and 0650).", "lab_check": "For nuclei other than transition-metal guests' own, the method passed its check against 73 measured couplings of 45 centres: HSE06's median error in a coupling's size was 7%, with 65 within 30%. DD-PBE0's was 7%, r²SCAN's 10% and PBEsol's 19%. HSE06's median error in 16 measured quadrupole couplings' sizes was 8%, and 58 of 71 centres had the point group of their source's model. Signs weren't checked, and many of the measured values were read from abstracts or from others' tables. Another 8 measured centres have no finished calculation.", "known_error": "In tests in HSE06 on a few centres, the largest coupling of the atom with the most spin changed by up to 7% in a cell twice as large (5 centres, in SiC, AlN, Si₃N₄ and HfO₂), by up to 3% with a higher cutoff and finer grids (9 centres), and by under 1% when relaxed further (10). In the first two of those tests, weaker couplings changed by up to 11% and 6%. All of those were at the Γ point. For five more centres in smaller cells of InGaZnO₄, In₂O₃ and ZnO, three of them at a mean-value point, the higher cutoff and finer grids changed none by over 4%. In narrower gaps the spin reaches further, and the errors are larger: for Se⁺ in Si, in PBEsol, 512 sites on a mesh changed the nearest Si's coupling by about 20%, and a weaker one by over a factor of two. Each PAW file was tested on a few small radicals or free ions, against all-electron X2C in PySCF in the same functional, with the coupling's operator by our own code. Each isotope below has VASP's error in a for the worst test with s-like spin, and for the worst with pure p or d spin, whose a comes from polarisation alone, where there was such a test. Those errors are percentages of the all-electron HSE06 value, and a positive one lies on the side away from zero. With p or d spin, much of r²SCAN's and PBEsol's difference from HSE06 in a is this error in the core's treatment, so b and the atoms' spins compare the functionals more fairly. The field gradients weren't tested in that way. Quadrupole couplings of B, Zn, Ga, Ge and In may be somewhat off. Searching 61 defects again, with three times the random moves, found a lower state at 7 of their 183 stable charges (4%).", "definitions": "Couplings are for H = S·A·I, with the state's whole spin S, and include the sign of the isotope's magnetic moment. The isotropic part a is the contact term. The axial part b is half of the dipolar principal value of largest size, so an axial tensor has a + 2b along its axis and a − b across it. At g = 2, 28.0 MHz splits a line by 1 mT. Vzz is the electric field gradient's principal value of largest size, and η is |Vxx − Vyy|/|Vzz|. In the methods other than HSE06, b and Vzz are from the principal values whose axes lie nearest to HSE06's. An atom's spin is the net spin, in electrons, of all the space that is nearer to it than to any other atom, so a vacancy's is shared among its neighbours. The parts by angular momentum are those within its PAW sphere, which misses much of a diffuse orbital and can take in some of a neighbour's. Places are in Å from the defect's middle. They and the axes are in the Cartesian frame of the primitive cell below. A small v is a vacancy.", "structure_in_HSE06": {"in_words": "One C lies on a 3-fold site of N, with 3 Si at 1.79 to 1.82 Å. One O lies on a 3-fold site of N, with 3 Si at 1.76 to 1.80 Å. Those two atoms are 2.80 Å apart.", "atoms_as_element_x_y_z_spin": ["C -0.03 -0.69 1.21 0.80", "O 0.03 0.69 -1.21 0.00", "Si 0.97 1.97 -1.98 0.00", "Si -0.43 0.89 0.49 0.02", "Si -0.37 -0.89 -1.97 0.00", "Si 0.97 -2.00 0.46 0.01", "Si -0.39 -0.85 2.99 0.01"]}, "spin_on_all_atoms_by_element": {"HSE06": {"C": 0.8, "N": 0.09, "O": 0.06, "Si": 0.05}, "DD-PBE0": {"C": 0.81, "N": 0.08, "O": 0.06, "Si": 0.05}, "r²SCAN": {"C": 0.79, "N": 0.1, "O": 0.07, "Si": 0.04}, "PBEsol": {"C": 0.73, "N": 0.13, "O": 0.08, "Si": 0.06}}, "isotopes": {"¹³C": {"I": "1/2", "γ/2π_MHz/T": 10.708, "natural_abundance_percent": 1.07, "tests_on_radicals": {"with s-like spin": {"all_electron_a_in_HSE06_MHz": 288, "VASP's_error_percent": {"HSE06": 1, "r²SCAN": 9, "PBEsol": 5}}, "with pure p spin": {"all_electron_a_in_HSE06_MHz": 83.2, "VASP's_error_percent": {"HSE06": 5, "r²SCAN": 40, "PBEsol": 19}}, "VASP's_error_in_b_in_HSE06_percent": 3}}, "¹⁷O": {"I": "5/2", "γ/2π_MHz/T": -5.774, "Q_barn": -0.0256, "natural_abundance_percent": 0.038, "tests_on_radicals": {"with s-like spin": {"all_electron_a_in_HSE06_MHz": -275, "VASP's_error_percent": {"HSE06": 3, "r²SCAN": 15, "PBEsol": 6}}, "with pure p spin": {"all_electron_a_in_HSE06_MHz": -58.8, "VASP's_error_percent": {"HSE06": 5, "r²SCAN": 69, "PBEsol": 19}}, "VASP's_error_in_b_in_HSE06_percent": 2}}, "²⁹Si": {"I": "1/2", "γ/2π_MHz/T": -8.465, "natural_abundance_percent": 4.6832, "tests_on_radicals": {"with s-like spin": {"all_electron_a_in_HSE06_MHz": -416, "VASP's_error_percent": {"HSE06": 1, "r²SCAN": -5, "PBEsol": 2}}, "with pure p spin": {"all_electron_a_in_HSE06_MHz": -145, "VASP's_error_percent": {"HSE06": 3, "r²SCAN": -15, "PBEsol": 8}}, "VASP's_error_in_b_in_HSE06_percent": -1}}, "¹⁴N": {"I": "1", "γ/2π_MHz/T": 3.078, "Q_barn": 0.02044, "natural_abundance_percent": 99.632, "tests_on_radicals": {"with s-like spin": {"all_electron_a_in_HSE06_MHz": 127, "VASP's_error_percent": {"HSE06": 2, "r²SCAN": 13, "PBEsol": 5}}, "with pure p spin": {"all_electron_a_in_HSE06_MHz": 26.2, "VASP's_error_percent": {"HSE06": 6, "r²SCAN": 67, "PBEsol": 22}}, "VASP's_error_in_b_in_HSE06_percent": 3}}}, "about_the_shells": "No symmetry was imposed on the runs. The approximate point group has those of the crystal's operations that keep the nearby atoms within 0.07 Å (0.2 Å in a flexible network, if its bonds match), and the main spins and their couplings within 15%, in HSE06 or on a mesh if one was run. Spins and tensors are averaged over it, since the supercell and its k-point often have less symmetry than the defect. Where they split like nuclei by more than that, the group found is too low. A shell is the nuclei of one element that lie about as far from the defect's middle and whose principal values match within about 5% of the largest, by symmetry or by chance. Its values are their mean, and its place, neighbours and axis are those of one of them. Only the defect's own atoms, those with the most spin and the most strongly coupled are given, and none that lies nearly as close to the defect's image in the next cell. The values are for one frozen structure, whose spin can be gathered on fewer atoms than ESR finds. A real centre that hops or tunnels between like distortions shows their average, and one on another of the host's sites may differ.", "approximate_point_group": "C1", "shells": [{"nucleus": "¹³C", "count": 1, "role": "the defect's own and the one with the most spin in HSE06", "place_Å": "-0.03 -0.69 1.21", "neighbours": "3 Si at 1.79 to 1.82 Å", "spin_on_each_atom": {"HSE06": 0.797, "DD-PBE0": 0.806, "r²SCAN": 0.785, "PBEsol": 0.727}, "spin_in_its_sphere_in_HSE06": {"s": 0.022, "p": 0.377}, "isotropic_a_MHz": {"HSE06": 61.7, "DD-PBE0": 64.0, "r²SCAN": 112, "PBEsol": 48.9}, "core's_part_of_a_in_HSE06_MHz": -76.4, "axial_b_MHz": {"HSE06": 67.4, "DD-PBE0": 67.9, "r²SCAN": 67.8, "PBEsol": 61.5}, "principal_values_in_HSE06_MHz": [197, -5.82, -5.68], "axis_of_b_in_HSE06": "0.85 0.46 0.26"}, {"nucleus": "¹⁷O", "count": 1, "role": "the defect's own", "place_Å": "0.03 0.69 -1.21", "from_the_nearest_atom_with_the_most_spin_Å": 2.8, "neighbours": "3 Si at 1.76 to 1.80 Å", "spin_on_each_atom": {"HSE06": 0.0, "DD-PBE0": 0.0, "r²SCAN": -0.001, "PBEsol": 0.0}, "spin_in_its_sphere_in_HSE06": {"p": -0.001}, "isotropic_a_MHz": {"HSE06": 1.79, "DD-PBE0": 1.89, "r²SCAN": 2.26, "PBEsol": 1.56}, "core's_part_of_a_in_HSE06_MHz": -0.09, "axial_b_MHz": {"HSE06": 0.17, "DD-PBE0": 0.18, "r²SCAN": 0.17, "PBEsol": 0.15}, "principal_values_in_HSE06_MHz": [2.14, 1.75, 1.48], "axis_of_b_in_HSE06": "0.05 0.73 0.68", "quadrupole_coupling_eQVzz/h_MHz": {"HSE06": 6.4, "DD-PBE0": 6.42, "r²SCAN": 6.2, "PBEsol": 6.1}, "η_in_HSE06": 0.07}, {"nucleus": "²⁹Si", "count": 1, "place_Å": "-0.43 0.89 0.49", "from_the_nearest_atom_with_the_most_spin_Å": 1.79, "neighbours": "2 O at 1.59 to 1.78 Å, 1 N at 1.69 Å and 1 C at 1.79 Å", "spin_on_each_atom": {"HSE06": 0.018, "DD-PBE0": 0.018, "r²SCAN": 0.014, "PBEsol": 0.019}, "spin_in_its_sphere_in_HSE06": {"s": -0.005, "p": -0.005, "d": 0.011}, "isotropic_a_MHz": {"HSE06": 45.0, "DD-PBE0": 46.7, "r²SCAN": 46.1, "PBEsol": 37.6}, "axial_b_MHz": {"HSE06": -1.44, "DD-PBE0": -1.45, "r²SCAN": -1.41, "PBEsol": -1.4}, "principal_values_in_HSE06_MHz": [47.0, 45.9, 42.2], "axis_of_b_in_HSE06": "0.81 -0.08 0.58"}, {"nucleus": "²⁹Si", "count": 1, "place_Å": "-0.39 -0.85 2.99", "from_the_nearest_atom_with_the_most_spin_Å": 1.82, "neighbours": "1 O at 1.62 Å, 2 N at 1.71 to 1.73 Å and 1 C at 1.82 Å", "spin_on_each_atom": {"HSE06": 0.013, "DD-PBE0": 0.013, "r²SCAN": 0.009, "PBEsol": 0.014}, "spin_in_its_sphere_in_HSE06": {"s": -0.004, "p": -0.006, "d": 0.008}, "isotropic_a_MHz": {"HSE06": 35.3, "DD-PBE0": 36.5, "r²SCAN": 36.2, "PBEsol": 29.5}, "axial_b_MHz": {"HSE06": -0.97, "DD-PBE0": -1.0, "r²SCAN": -0.94, "PBEsol": -0.82}, "principal_values_in_HSE06_MHz": [37.0, 35.5, 33.3], "axis_of_b_in_HSE06": "0.91 0.42 -0.07"}, {"nucleus": "²⁹Si", "count": 1, "place_Å": "0.97 -2.00 0.46", "from_the_nearest_atom_with_the_most_spin_Å": 1.81, "neighbours": "1 O at 1.61 Å, 2 N at 1.72 to 1.73 Å and 1 C at 1.81 Å", "spin_on_each_atom": {"HSE06": 0.012, "DD-PBE0": 0.012, "r²SCAN": 0.007, "PBEsol": 0.012}, "spin_in_its_sphere_in_HSE06": {"s": -0.004, "p": -0.006, "d": 0.007}, "isotropic_a_MHz": {"HSE06": 32.4, "DD-PBE0": 33.8, "r²SCAN": 33.6, "PBEsol": 26.5}, "axial_b_MHz": {"HSE06": -1.07, "DD-PBE0": -1.1, "r²SCAN": -1.06, "PBEsol": -0.92}, "principal_values_in_HSE06_MHz": [34.2, 32.7, 30.2], "axis_of_b_in_HSE06": "0.85 0.43 0.32"}, {"nucleus": "¹⁷O", "count": 1, "place_Å": "2.52 -1.62 0.71", "from_the_nearest_atom_with_the_most_spin_Å": 2.76, "neighbours": "2 Si at 1.61 to 1.63 Å", "spin_on_each_atom": {"HSE06": 0.021, "DD-PBE0": 0.02, "r²SCAN": 0.023, "PBEsol": 0.027}, "spin_in_its_sphere_in_HSE06": {"s": 0.002, "p": 0.015}, "isotropic_a_MHz": {"HSE06": -17.9, "DD-PBE0": -18.1, "r²SCAN": -19.3, "PBEsol": -16.4}, "core's_part_of_a_in_HSE06_MHz": 2.2, "axial_b_MHz": {"HSE06": -3.27, "DD-PBE0": -3.15, "r²SCAN": -3.75, "PBEsol": -4.04}, "principal_values_in_HSE06_MHz": [-24.5, -14.7, -14.6], "axis_of_b_in_HSE06": "-0.64 0.68 0.36", "quadrupole_coupling_eQVzz/h_MHz": {"HSE06": -5.18, "DD-PBE0": -5.22, "r²SCAN": -4.9, "PBEsol": -4.81}, "η_in_HSE06": 0.13}, {"nucleus": "¹⁷O", "count": 1, "place_Å": "-1.97 -1.17 3.21", "from_the_nearest_atom_with_the_most_spin_Å": 2.82, "neighbours": "2 Si at 1.62 Å", "spin_on_each_atom": {"HSE06": 0.02, "DD-PBE0": 0.019, "r²SCAN": 0.023, "PBEsol": 0.026}, "spin_in_its_sphere_in_HSE06": {"s": 0.001, "p": 0.015}, "isotropic_a_MHz": {"HSE06": -5.23, "DD-PBE0": -5.57, "r²SCAN": -5.88, "PBEsol": -3.57}, "core's_part_of_a_in_HSE06_MHz": 2.63, "axial_b_MHz": {"HSE06": -3.5, "DD-PBE0": -3.37, "r²SCAN": -3.99, "PBEsol": -4.22}, "principal_values_in_HSE06_MHz": [-12.2, -1.75, -1.71], "axis_of_b_in_HSE06": "-0.43 -0.08 0.90", "quadrupole_coupling_eQVzz/h_MHz": {"HSE06": -5.18, "DD-PBE0": -5.23, "r²SCAN": -4.91, "PBEsol": -4.84}, "η_in_HSE06": 0.13}, {"nucleus": "¹⁴N", "count": 1, "place_Å": "0.54 2.07 1.23", "from_the_nearest_atom_with_the_most_spin_Å": 2.82, "neighbours": "3 Si at 1.69 to 1.74 Å", "spin_on_each_atom": {"HSE06": 0.032, "DD-PBE0": 0.03, "r²SCAN": 0.036, "PBEsol": 0.041}, "spin_in_its_sphere_in_HSE06": {"s": 0.003, "p": 0.021}, "isotropic_a_MHz": {"HSE06": 7.44, "DD-PBE0": 7.53, "r²SCAN": 8.47, "PBEsol": 7.01}, "core's_part_of_a_in_HSE06_MHz": -1.5, "axial_b_MHz": {"HSE06": 1.74, "DD-PBE0": 1.67, "r²SCAN": 2.01, "PBEsol": 2.13}, "principal_values_in_HSE06_MHz": [10.9, 5.72, 5.67], "axis_of_b_in_HSE06": "-0.33 0.93 0.14", "quadrupole_coupling_eQVzz/h_MHz": {"HSE06": -2.16, "DD-PBE0": -2.19, "r²SCAN": -2.04, "PBEsol": -1.96}, "η_in_HSE06": 0.2}], "agreement_between_methods": {"about": "Each is against HSE06. The overlap is 1 − Σ|s − s′|/Σ(|s| + |s′|) over all atoms, and is 1 where their spins are the same. The counts and the mean are over the shells above that have a principal value of 5 MHz or more in HSE06, and the mean is of the changes' sizes, in the principal value whose axis lies nearest to that of HSE06's largest.", "DD-PBE0": {"overlap_of_the_atoms'_spins": 0.99, "shells_with_the_same_sign_of_a": "7 of 7", "same_strongest_shell": true, "mean_change_in_the_largest_principal_value_percent": 2}, "r²SCAN": {"overlap_of_the_atoms'_spins": 0.97, "shells_with_the_same_sign_of_a": "7 of 7", "same_strongest_shell": true, "mean_change_in_the_largest_principal_value_percent": 10}, "PBEsol": {"overlap_of_the_atoms'_spins": 0.93, "shells_with_the_same_sign_of_a": "7 of 7", "same_strongest_shell": true, "mean_change_in_the_largest_principal_value_percent": 10}}, "host_crystal": {"space_group": "Cmc2_1", "primitive_cell_Å": ["0.0000 0.0000 4.8559", "4.4423 2.7505 0.0000", "-4.4423 2.7505 0.0000"], "supercell_matrix": [[-2, 2, 1], [-2, -2, -1], [0, -2, 1]], "nearest_image_Å": 13.5}, "run_times": ["a rough start in PBEsol or PBEsol+U, an HSE06 relaxation, and the couplings in HSE06 and then in the three other methods, in VASP (160 atoms): 5,717 s on 16 vCPUs (Intel Xeon)."]}